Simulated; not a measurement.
{"formula": "TiSn9O20", "space_group": "C2/m", "property": "point defect", "of": {"defect": "Nb on Ti's site"}, "method": {"name": "r²SCAN supercell at one k-point, searched from several starting structures in PBEsol, relaxed in VASP, given its energies by single points in our DFT code, corrected for its size, and set against HSE06's band edges", "program": "VASP 6.6.1 for the supercells' structures, with our DFT code for their energies, our DFT code for the band edges and the permittivity, and pydefect 0.10.1 for the correction", "known_error": "Twenty donors' levels were 0.15 eV from measured ones on average, but the seven deeper than 0.1 eV were 0.4 off and the worst 1.4; formation energies were 0.5 eV off for Schottky and Frenkel pairs, nearly all in halides, and a like calculation of neutral oxygen vacancies was 0.8 eV off. All those tests but the oxygen vacancies' had VASP's energies for the supercells, and not our DFT code's. The cells weren't relaxed again in our DFT code, which would usually change the energies only slightly. A capture's relaxation and emission peak are more sensitive to that."}, "notes": ["Charges from +1 to −1 were calculated, in a supercell of 90 atoms whose images lie 10.0 Å apart. There, at one mean-value k-point, away from Γ, VASP relaxed ten defect structures with PBEsol, and then, with r²SCAN, the best at each charge that the defect held. A relaxation stops, often at its first step in the second functional, once it is predicted to gain under 4 meV more in the first or 8 meV in the second, and that gain is counted. One that runs out of steps may have up to 50 meV left. The size correction (after Kumagai and Oba) uses a static permittivity of 12.7 to 17.0 by axis.", "But for a few atoms, the crystal's cell is nearly 5 copies of a smaller one. The smaller cell's bands and phonon branches are folded into this one's zone, so a gap may be direct, or a state or mode lie at Γ, only by that folding.", "Only the nearest neighbours are listed, so longer bonds may be left out. In such a compound of Ti, HSE06's gap may be too wide as well as too narrow, and the levels' depths err with it. The edges' error also passes into the formation energies of charged states, and of those with a shallow or localised carrier.", "The remaining notes are on the crystal's structure and ground state.", "The gap in r²SCAN is typically 20 to 30% too narrow, by our tests."], "caution": "Some of these results are doubtful; see the notes after them.", "structure": {"cell": {"a": 14.379, "b": 6.705, "c": 7.425, "beta": 92.48}, "sites": [["Ti", "2a", 0, 0, 0], ["Sn", "2c", 0, 0, 0.5], ["Sn", "4i", 0.1976, 0, 0.1988], ["Sn", "4i", 0.1994, 0, 0.7015], ["Sn", "4i", 0.3992, 0, 0.4013], ["Sn", "4i", 0.4012, 0, 0.9022], ["O", "4g", 0, 0.2987, 0], ["O", "4i", 0.0565, 0, 0.2469], ["O", "4i", 0.1329, 0, 0.9428], ["O", "4i", 0.2599, 0, 0.4554], ["O", "4i", 0.338, 0, 0.1451], ["O", "4i", 0.4618, 0, 0.6567], ["O", "8j", 0.1009, 0.1946, 0.5952], ["O", "8j", 0.1999, 0.3056, 0.1976]], "relaxed_in": "r²SCAN", "starting_structure": "a calculated one from the Materials Project"}, "values": {"host_band_gap_eV": 3.27, "stable_charges": [1, 0], "further_charges_may_be_stable": true, "transition_levels": [{"charges": "+1/0", "above_valence_band_eV": 2.82, "below_conduction_band_eV": 0.45, "kind": "electron localised at the defect"}], "formation_energy_with_fermi_level_at_valence_band_top_eV": {"+1": -2.92, "0": -0.11}, "formation_energy_with_fermi_level_in_mid_gap_eV": -1.29, "growth_for_these_energies": {"favours_the_defect": "most", "chemical_potentials_from_elements_at_0_K_eV": {"Nb": -3.23, "Ti": -4.37}, "in_equilibrium_with": ["the phases into which the crystal would decompose, in its place", "solid SnO₂ from the Materials Project", "solid TiO₂ from the Materials Project", "solid SnNb₂O₆ from the Materials Project"]}, "unpaired_electrons": {"+1": 0, "0": 1}, "capture_of_a_carrier": {"charge_before": 0, "captures": "hole", "zero_phonon_line_eV": 2.82, "relaxation_energy_eV": 0.74, "mean_phonon_energy_meV": 79, "huang_rhys_factor": 9.3, "classical_barrier_to_nonradiative_capture_eV": 1.48, "emission_peak_if_radiative_eV": 2.08, "emission_width_at_300_K_eV": 0.6}}, "ground_state": {"method": "r²SCAN", "program": "our DFT code", "energy_above_hull_meV_per_atom": 11, "magnetic_order": "none"}, "notes_on_the_results": {"notes": ["Its formation energy is below zero at every Fermi level, so either the crystal takes up this defect in bulk, or a competing phase that would limit it isn't listed.", "Aligned by the mean electrostatic potential, HSE06's valence-band top lies 0.87 eV below r²SCAN's, and its conduction-band bottom 0.17 eV above r²SCAN's, whose gap is 2.23 eV with the supercell's settings. These values leave out spin–orbit coupling, which hardly changes the ground state's gap. Unless it is said below, a deep level stays put while those edges move, so its depth changes by that edge's shift.", "The formation energies and levels are from single points in our DFT code with r²SCAN, at the same k-point, on the structures that VASP relaxed: the perfect cell's and the defect's at charges of +1 and 0, and also as the trapped electron distorts it. The elements' energies are our DFT code's too, as the chemical potentials are. The structures, the spins, the orbitals that decide which states count and the relaxation that follows a capture are VASP's. So are r²SCAN's own gap and band edges above, and the energy by which the perfect crystal traps a carrier, which therefore compares only roughly with the energies here.", "At the level (+1/0) the electron is localised on a single Nb (one with 6 O neighbours). Its energy is taken from the orbital that it fills, in the distorted cell with that orbital empty, since r²SCAN would spread it out, and moves with the conduction-band bottom from r²SCAN to HSE06. It isn't known whether the defect can turn negative, since no starting structure put a second electron into the first one's distortion.", "At a charge of +1, it has 6 O at 2.00 to 2.03 Å, where Ti had 6 O at 1.97 to 2.00 Å. At a charge of 0 the defect has the localised electron. 81% of its orbital is on one Nb. The Nb's 6 bonds to O, of 2.00 to 2.03 Å, lengthen by between 0.01 and 0.07 Å.", "These energies put the crystal 11 meV per atom above its competing phases of other formulas, which is within the functional's error, so it is taken as level with them, which narrows the chemical potentials' range or fixes them.", "At a charge of 0 the defect can capture a hole from the valence-band top, which frees 2.82 eV. The atoms then move, by 1.3 amu^½ Å in mass-weighted distance, and give 0.74 eV to phonons, so the emission peaks at 2.08 eV. Of that relaxation, 0.31 eV is the correction for the cell's size, mostly for the ions' polarisation beyond it. The motion and its forces are only those within the cell. By the forces that set off that motion, the phonons' mean energy is 79 meV, and so the Huang–Rhys factor is 9.3. That makes the band 0.57 eV wide at half its height in the cold, and 0.60 eV at 300 K. The two states' parabolas cross 1.5 eV up, which is the classical barrier to capture without light. Any error in HSE06's gap passes into these energies. Stiff modes rule the phonons' mean energy, so the Huang–Rhys factor is a lower bound. This isn't the light of a transition within Nb's own d or f shells, which wasn't calculated. The hole is taken from its band's edge, though by this method it first traps itself in this crystal, by 0.32 eV, which would lower the zero-phonon line by as much. In our tests in GaN, this method's emission peaks were 0.15 to 0.9 eV too low.", "Where Nb has a partly filled d or f shell, its levels are less sure, since r²SCAN misplaces such a shell. At a charge of −1 the extra electrons spread widely from each of the search's usual starting structures that settled in PBEsol, whose conduction band lies too low. So four distorted starting structures were relaxed again at a k-point where that band lies 0.11 eV higher. None gave a settled structure with those electrons localised in the gap. A DX centre isn't ruled out.", "O₂ is taken as no richer than at 1000 K and 1 bar, and all else is at 0 K. With the Fermi level less than 2.92 eV above the valence-band top its energy is below zero, so it would form until it had pushed the Fermi level back."]}, "run_times": {"this_property": ["Our DFT code, r²SCAN single point, 5 runs: from 18 s (30 atoms, 36 k-points) to 2.5 min (90 atoms, 1 k-point, spin-polarised) on 4 vCPUs (Intel Xeon), summing to 5.8 min.", "Our DFT code, HSE06 single point (30 atoms, 36 k-points): 89 s on 16 vCPUs (AMD EPYC).", "Our DFT code, r²SCAN single point with band energies, 2 runs (30 atoms, 50 k-points): 29 s (bands at 4 k-points) and 59 s (bands at 13 k-points) on 4 vCPUs (Intel Xeon).", "Our DFT code, r²SCAN DFPT Γ-point phonons, permittivity and Born charges with their ground state (30 atoms, 48 k-points, further k-points of its own for the field's response): 3.4 min on 16 vCPUs (AMD EPYC).", "pydefect, finite-size charge corrections, 16 runs: 2 to 4 s each on 4 vCPUs, summing to 41 s.", "Its runs, timed or not, include those on the perfect crystal, and any on an element, but not those behind its hull of competing phases."]}}